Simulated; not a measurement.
{"formula": "CdPtGeO5", "space_group": "C2/c", "property": "point defect", "of": {"defect": "O vacancy", "site": ["O", "8f", 0.1149, 0.2054, 0.6159]}, "method": {"name": "r²SCAN supercell at one k-point, searched from several starting structures in PBEsol, corrected for its size, and set against HSE06's band edges", "program": "VASP 6.6.1, with our DFT code for the band edges and the permittivity, and pydefect 0.10.1 for the correction", "known_error": "Seven anion vacancies' levels were 0.6 eV from measured ones on average; formation energies were 0.5 eV off for Schottky and Frenkel pairs, nearly all in halides, and a like calculation of neutral oxygen vacancies was 0.8 eV off."}, "notes": ["The remaining notes are on the crystal's structure and ground state.", "The gap of an oxide of Zn, Cd, In or tetravalent Sn in r²SCAN is often half the real one."], "caution": "Some of these results are doubtful; see the notes after them.", "values": {"host_band_gap_eV": 2.36, "stable_charges": [0, -1, -2], "further_charges_may_be_stable": true, "transition_levels": [{"charges": "0/-1", "above_valence_band_eV": 1.61, "below_conduction_band_eV": 0.76}, {"charges": "-1/-2", "above_valence_band_eV": 2.23, "below_conduction_band_eV": 0.14}], "formation_energy_with_fermi_level_at_valence_band_top_eV": {"0": 2.4, "-1": 4.0, "-2": 6.23}, "formation_energy_with_fermi_level_in_mid_gap_eV": 2.4, "growth_for_these_energies": {"chemical_potentials_from_elements_at_0_K_eV": {"O": -0.39}, "in_equilibrium_with": ["the phases into which the crystal would decompose, in its place", "solid GeO₂ from the Materials Project", "solid Cd₂Ge₃O₈ from Alexandria", "solid Cd₂Pt₃O₈ (structure by analogy)", "solid CdPt₃O₆ from the Materials Project"]}, "unpaired_electrons": {"0": 0, "-1": 1, "-2": 0}, "capture_of_a_carrier": {"charge_before": -1, "captures": "hole", "zero_phonon_line_eV": 1.61, "relaxation_energy_eV": 0.43, "mean_phonon_energy_meV": 47, "huang_rhys_factor": 9.2, "classical_barrier_to_nonradiative_capture_eV": 0.8, "emission_peak_if_radiative_eV": 1.17, "emission_width_at_300_K_eV": 0.39}}, "structure": {"cell": {"a": 6.69, "b": 8.858, "c": 7.206, "beta": 114.86}, "sites": [["Cd", "4e", 0, 0.3355, 0.25], ["Pt", "4a", 0, 0, 0], ["Ge", "4e", 0, 0.6848, 0.25], ["O", "4e", 0, 0.0933, 0.25], ["O", "8f", 0.1149, 0.2054, 0.6159], ["O", "8f", 0.1835, 0.4458, 0.9252]], "relaxed_in": "r²SCAN", "starting_structure": "a calculated one from the Alexandria database"}, "ground_state": {"method": "r²SCAN", "program": "our DFT code", "energy_above_hull_meV_per_atom": 38, "magnetic_order": "none"}, "notes_on_the_results": {"notes": ["Charges from +2 to −2 were calculated, in a supercell of 80 atoms whose images lie 10.1 Å apart. There, at one mean-value k-point, away from Γ, VASP relaxed 14 defect structures with PBEsol, and then, with r²SCAN, the best at each charge that the defect held. A relaxation stops, often at its first step in the second functional, once it is predicted to gain under 4 meV more in the first or 8 meV in the second, and that gain is counted. One that runs out of steps may have up to 50 meV left. The size correction (after Kumagai and Oba) uses a static permittivity of 9.5 to 16.1 by axis. Of three sites it is on the one that is lowest at a charge of +2, by 0.06 and 0.19 eV in PBEsol. Its other charges were started only there, and on another site its levels may differ.", "Aligned by the mean electrostatic potential, HSE06's valence-band top lies 0.92 eV below r²SCAN's, and its conduction-band bottom 0.48 eV above r²SCAN's, whose gap is 0.97 eV with the supercell's settings. These values leave out spin–orbit coupling, which widens the ground state's gap by 0.07 eV. Unless it is said below, a deep level stays put while those edges move, so its depth changes by that edge's shift.", "At a charge of 0, its nearest Ge (at first 1.76 Å away) moves about 0.35 Å inwards, and its nearest Pt (at first 2.01 Å away) moves about 0.25 Å inwards. At a charge of −1, with one unpaired electron and 50% of the atoms' spin on one Pt, its nearest Ge (at first 1.76 Å away) moves about 0.35 Å inwards, and its nearest Pt (at first 2.01 Å away) moves about 0.2 Å inwards. At a charge of −2, its nearest Ge (at first 1.76 Å away) moves about 0.4 Å inwards, and its nearest Pt (at first 2.01 Å away) moves about 0.2 Å inwards.", "By these energies the crystal can't form from O₂ at 1000 K and 1 bar (−1.10 eV for O), so, of the growths that its competing phases allow, the one that needs the least of that gas is taken, whether or not it is the best. These energies put the crystal 38 meV per atom above its competing phases of other formulas, so it is taken as level with them, which narrows the chemical potentials' range or fixes them.", "At a charge of −1 the defect can capture a hole from the valence-band top, which frees 1.61 eV. The atoms then move, by 3.3 amu^½ Å in mass-weighted distance, and give 0.43 eV to phonons, so the emission peaks at 1.17 eV. Of that relaxation, 0.15 eV is the correction for the cell's size, mostly for the ions' polarisation beyond it. The motion and its forces are only those within the cell. By the forces that set off that motion, the phonons' mean energy is 47 meV, and so the Huang–Rhys factor is 9.2. That makes the band 0.33 eV wide at half its height in the cold, and 0.39 eV at 300 K. The two states' parabolas cross 0.80 eV up, which is the classical barrier to capture without light. Any error in HSE06's gap passes into these energies. Stiff modes rule the phonons' mean energy, so the Huang–Rhys factor is a lower bound. In our tests in GaN, this method's emission peaks were 0.15 to 0.9 eV too low.", "That near the conduction-band bottom, and at so high a charge, (−1/−2) may not lie in the gap at all, given the error of the correction for the cell's size.", "At a charge of +2, the Ge that has lost its O may regain a fourth bond by sharing an anion from nearby. Two thirds of such vacancies relaxed to that form in our runs, but no starting structure had it, and this one may have missed it. Of eight that missed it and were repeated in a larger supercell, two reached it there, in zircon-type YVO₄ and ScVO₄, and their energies fell by 1.7 and 1.0 eV. So here the energy at +2 may be too high, and a level too low or missing.", "The level (−1/−2) lies inside r²SCAN's own conduction band, and would leave the gap if it moved with that edge to HSE06's. By this method, the last electron at a charge of −2 is bound hardly more deeply, if at all, than one that traps itself in the perfect crystal, which gains 0.24 eV with its self-interaction avoided. So it may belong or pass to the host, and that charge may not be stable."]}, "run_times": {"this_property": ["Our DFT code, r²SCAN single point (16 atoms, 48 k-points): 11 s on 4 vCPUs (Intel Xeon).", "Our DFT code, HSE06 single point with band energies (16 atoms, 84 k-points, bands at 4 k-points): 83 s on 16 vCPUs (AMD EPYC).", "Our DFT code, r²SCAN single point with band energies (16 atoms, 120 k-points, bands at 4 k-points): 18 s on 4 vCPUs (Intel Xeon).", "Our DFT code, r²SCAN DFPT Γ-point phonons, permittivity and Born charges with their ground state (16 atoms, 144 k-points, further k-points of its own for the field's response): 2.0 min on 16 vCPUs (AMD EPYC).", "pydefect, finite-size charge corrections, 14 runs: 2 to 3 s each on 4 vCPUs, summing to 29 s.", "Its runs, timed or not, include those on the perfect crystal, and any on an element, but not those behind its hull of competing phases."]}}